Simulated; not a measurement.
{"formula": "BaLa2O4", "space_group": "Fd-3m", "property": "point defect", "of": {"defect": "Pr on La's site"}, "method": {"name": "HSE06 supercell at one k-point, with the atoms held where r²SCAN left them after a search in PBEsol, and corrected for its size, with the 4f electrons of Pr held in the core, as many as Pr³⁺ has", "program": "VASP 6.6.1, with our DFT code for the band gap and the permittivities, and pydefect 0.10.1 for the correction", "known_error": "This sort of defect wasn't checked systematically, but donors' levels deeper than 0.1 eV were 0.3 eV from measured ones on average, and anion vacancies' 0.5 eV; any level at which the 4f shell of Pr gains or loses an electron is missing, and so is any charge that needs one."}, "notes": ["An electron that might trap itself beside it wasn't sought.", "The remaining notes are on the crystal's structure and ground state.", "The gap in r²SCAN is typically 20 to 30% too narrow, by our tests."], "caution": "Some of these results are doubtful; see the notes after them.", "values": {"stable_charges": null, "transition_levels": null}, "structure": {"origin_choice": 2, "cell": {"a": 10.492}, "sites": [["Ba", "8a", 0.125, 0.125, 0.125], ["La", "16d", 0.5, 0.5, 0.5], ["O", "32e", 0.2679, 0.2679, 0.2679]], "relaxed_in": "r²SCAN", "starting_structure": "a calculated one from the Materials Project"}, "ground_state": {"method": "r²SCAN", "program": "our DFT code", "energy_above_hull_meV_per_atom": 22, "magnetic_order": "none"}, "notes_on_the_results": {"notes": ["Charges from +4 to −2 were calculated, in a supercell of 56 atoms whose images lie 10.5 Å apart. There, at one mean-value k-point, away from Γ, VASP relaxed 21 defect structures with PBEsol, and then, with r²SCAN, the best at each charge that the defect held. A relaxation stops, often at its first step in the second functional, once it is predicted to gain under 4 meV more in the first or 8 meV in the second, and that gain is counted. One that runs out of steps may have up to 50 meV left. The size correction (after Kumagai and Oba) uses a static permittivity of 18.3.", "VASP then ran HSE06 on three of the defect's structures and on the perfect cell, with the atoms held. Those are the states that were stable in r²SCAN or might become so, and the hybrid hasn't tested any other charge. The valence-band top is the perfect cell's highest level, moved by r²SCAN's step from its k-point to the true top, and the gap of 4.8 eV is HSE06's by our DFT code.", "Its levels in HSE06 aren't settled, since the study in r²SCAN, with self-interaction taken out, traps a hole on it, and the hybrid binds it less than that study does, and by under 0.6 eV if at all, on a structure from that study.", "Counting from the valence-band top, the study from r²SCAN's energies, in the same gap, has (+1/0) at 0.50 eV. That study's energy at a charge of +1 isn't plain r²SCAN's, whose self-interaction tends to spread a carrier. The trapped hole's energy is taken from its orbital, as calculated in the same structure without that carrier. Not all of that study's levels are settled.", "These further numbers aren't settled. By HSE06's own states, at +2, +1 and 0, the metastable (+1/0) lies 0.25 eV above the valence-band top, and (+2/0) lies 0.25 eV above the valence-band top.", "The remaining notes are on the crystal's structure and ground state.", "The crystal lies 22 meV per atom above another structure of this formula, one from the Materials Project in space group Pnma."]}, "run_times": {"this_property": ["Our DFT code, r²SCAN single point (14 atoms, 3×3×3 k-mesh): 4 s on 4 vCPUs (Intel Xeon 6975P-C).", "Our DFT code, HSE06 single point with band energies (14 atoms, 16 k-points, bands at 1 k-point): 26 s on 16 vCPUs (AMD EPYC).", "Our DFT code, r²SCAN single point with band energies (14 atoms, 4×4×4 k-mesh, bands at 4 k-points): 9 s on 4 vCPUs (AMD EPYC).", "Our DFT code, r²SCAN DFPT Γ-point phonons, permittivity and Born charges with their ground state (14 atoms, 3×3×3 k-mesh, further k-points of its own for the field's response): 16 s on 16 vCPUs (AMD EPYC).", "pydefect, finite-size charge corrections, 24 runs: 2 to 5 s each on 4 vCPUs, summing to 59 s.", "Its runs, timed or not, include those on the perfect crystal, and the semilocal search for the defect's structures."]}}